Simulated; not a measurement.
{"formula": "AuBi", "space_group": "Fm-3m", "property": "optical response and colour of a metal", "method": {"name": "r²SCAN+rVV10", "program": "dft", "known_error": "In our tests on 21 metals, its reflectance near 633 nm missed the measured one by 4 percentage points in the median, but by 19 to 28 in copper, TiN and AuAl₂, and in an earlier test by 38 in VN."}, "notes": ["The spectrum is that of independent particles, without local fields or spin–orbit coupling. The free electrons' damping isn't calculated, but taken as 0.1 eV. The transitions between bands are smeared by 0.1 eV, and their lifetimes, which would smooth peaks and dips, are left out.", "A reflectance is a flat surface's at normal incidence, and the colour is that of its mirror reflection in daylight. They and ε are means over polarisations. The film is free-standing and has that mean ε, and the sunlight is AM1.5G. The sphere is far smaller than the wavelength, and a value for a range is a mean over photon energy. The dip is the lowest clear local minimum from 390 to 750 nm, and its place is only rough.", "r²SCAN+rVV10 puts the filled d bands of Au too high, so any transitions from them begin too low, in a true metal by some tenths of an eV.", "The lowest plasmon is taken as the first energy at which ε₁ rises through zero with an ε₂ under 2, or under 5 if that zero is sharp. The strongest peak of energy loss can lie far higher. Over 8 eV ε₁ often grazes zero, so the plasmon can be many eV wide, and another zero could have counted. Its energy hasn't been tested against measurement."], "structure": {"cell": {"a": 5.849}, "sites": [["Au", "4a", 0, 0, 0], ["Bi", "4b", 0.5, 0.5, 0.5]], "relaxed_in": "r²SCAN+rVV10", "starting_structure": "a calculated one from the Alexandria database"}, "values": {"unscreened_plasma_energy_of_free_electrons_eV": 9.68, "lowest_plasmon_eV": 9.36, "interband_onset_eV": null, "reflectance_percent": {"450 nm": 83, "550 nm": 80, "633 nm": 78, "650 nm": 76}, "permittivity_at_633_nm": {"ε1": -27, "ε2": 31}, "dip_in_reflectance": {"wavelength_nm": 710, "reflectance_percent": 74}, "interband_ε2": {"0.5 eV": 34, "0.75 eV": 24, "1 eV": 12, "1.25 eV": 19, "1.5 eV": 24, "2 eV": 27, "3 eV": 6.8, "5 eV": 3.4}, "plasmonic_quality_−ε1/ε2_at_633_nm": 0.89, "colour_CIELAB": {"L*": 92, "a*": 0, "b*": -2, "C*": 2}, "sunlight_absorbed_by_an_opaque_piece_percent": 17, "daylight_through_a_10_nm_film_percent": 14, "absorption_of_a_small_sphere_in_water_um2_per_um3": {"400 to 700 nm": 7.1, "700 to 1350 nm": 2.4}, "mean_interband_ε2_from_800_to_2500_nm": 22}, "ground_state": {"method": "r²SCAN+rVV10", "program": "dft", "energy_above_hull_meV_per_atom": 34, "magnetic_order": "none"}, "notes_on_the_results": {"notes": ["With the transitions between bands, the lowest plasmon lies at 9.36 eV, where the mean ε₁ rises through zero and ε₂, with the free electrons' part, is 1.3.", "Up to 8 eV, the mean ε₂ of the transitions between bands has local peaks of 39 at 0.6 eV, 31 at 1.8 eV and 3.6 at 4.6 eV. It is already over 1 at 0.3 eV, the lowest energy that is looked at, so no onset is given. A clear window, in which it stays under 1 just above the plasmon, is looked for only where the plasmon lies under 5 eV.", "The absorption of a small sphere of it in water has no strong, clear peak between 0.5 and 5 eV, but rises to 154 μm² per μm³ by 5 eV. The sphere's plasmon needs ε₁ near −3.5 and a small ε₂.", "The remaining notes are on the crystal's structure and ground state.", "The crystal lies 34 meV per atom above another structure of this formula, one from Alexandria in space group P6_3/mmc."]}, "run_times": {"this_property": ["r²SCAN+rVV10 single point with independent-particle optics (2 atoms, 11×11×11 k-mesh, 34 bands, k·p interpolation between the k-points): 28 s on 4 vCPUs (Intel Xeon)."]}}